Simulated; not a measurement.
{"formula": "La2ScPd3Al4", "space_group": "P-4m2", "property": "plasma frequency and Fermi velocity", "method": {"name": "r²SCAN", "program": "The DFT code and BoltzTraP2 26.3.1", "known_error": "In our tests on 28 metals, its plasma frequencies missed the measured ones by 13% in the median and were mostly too high, most of all in the magnets Fe and FeSn, at 1.7 and 2.6 times the measured."}, "notes": ["BoltzTraP2 interpolated the bands from 105 irreducible k-points. The sums over the Fermi surface are at 300 K, without spin–orbit coupling. The plasma frequency is Drude's, unscreened. All electrons are taken to have one mean free path λ, which isn't calculated. Correlations that make electrons heavier are left out."], "structure": {"cell": {"a": 4.298, "c": 11.351}, "sites": [["La", "2g", 0, 0.5, 0.2644], ["Sc", "1a", 0, 0, 0], ["Pd", "1b", 0.5, 0.5, 0], ["Pd", "2g", 0, 0.5, 0.6205], ["Al", "1c", 0.5, 0.5, 0.5], ["Al", "1d", 0, 0, 0.5], ["Al", "2g", 0, 0.5, 0.8423]], "relaxed_in": "r²SCAN", "starting_structure": "a calculated one from the Alexandria database"}, "values": {"plasma_frequency_eV": 3.6, "rms_fermi_velocity_1e5_m_per_s": 3.63, "resistivity_times_mean_free_path_1e-16_ohm_m2": 15.2, "lowest_plasma_frequency_eV": 1.7, "highest_plasma_frequency_eV": 4.24, "resistivity_times_mean_free_path_along_best_axis_1e-16_ohm_m2": 11.0, "resistivity_times_mean_free_path_along_worst_axis_1e-16_ohm_m2": 61.2}, "ground_state": {"method": "r²SCAN", "program": "dft", "energy_above_hull_meV_per_atom": 111, "magnetic_order": "none"}, "notes_on_the_results": {"notes": ["The plasma frequency is 4.24 eV in the ab plane and 1.70 along c, with a root mean square of 3.60. On their own k-mesh, these sums have 0.79 states per eV and atom at the Fermi level.", "The resistivity times λ is 11.0 × 10⁻¹⁶ Ω m² in the ab plane and 61.2 along c, with a harmonic mean of 15.2."]}, "run_times": {"this_property": ["r²SCAN single point with band energies (10 atoms, 256 k-points, bands at 50 k-points): 49 s on 4 vCPUs (Intel Xeon).", "r²SCAN single point with band energies, 2 runs (10 atoms, 256 k-points): 8 s (bands at 105 k-points) and 34 s (bands at 320 k-points) on 16 vCPUs.", "BoltzTraP2, band interpolation and Boltzmann transport, 2 runs (10 atoms, 9 bands): 5 s (50 irreducible k-points) and 5 s (105 irreducible k-points) on 4 vCPUs (AMD EPYC).", "Together these used 15 vCPU-minutes."]}}